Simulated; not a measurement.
{"formula": "La2ZnGe6", "space_group": "Cmce", "property": "orbital make-up of the electronic states", "method": {"name": "r²SCAN, with Löwdin's projections of the states", "program": "our DFT code", "known_error": "In our tests on 61 crystals, our DFT code and VASP agreed within 0.05 eV on a centre and 1 point on a share nine times in ten, but another choice of orbitals often changes a share by 10 to 60% of itself, and typically moves a centre by 0.1 eV, or by 0.3 for an early metal's d and 0.7 for a metal's p."}, "notes": ["Our DFT code projects the states on free atoms' orbitals, made orthogonal by Löwdin's method, and our own script averages over energy, so counts and shares are approximate.", "A shell's centre is the mean energy of the middle 80% of its filled states, over all its element's atoms, and its marks are the means around their 10% and 90% points. Its count includes its share of the bonds, so a formally empty shell has one too.", "In our tests against measurement (in arXiv:1505.05245 and arXiv:2007.11150), r²SCAN put the d states of Zn and Cd 1.6 to 3.2 eV too high.", "Energies are from the Fermi level, and states are counted down to −12 eV, or −17 for La 5d, Zn 3d, Ge 4s and Ge 4p. A shell may have gaps between its marks, so its centre is a mean and needn't be a level. Weight in a distant band can pull a mark far out, and the centre too.", "Densities of states are of both spins, and are converged to about 5%, except beside narrow peaks and in dips. Those at the Fermi level are averaged over about 0.1 eV, so beside a steep edge they take in its tail.", "The rest of the states lies in shells that aren't named, such as most elements' outer s, or in no orbital, as between the atoms. Most metals' empty p shells aren't projected on, so their neighbours' counts and shares take in part of that weight.", "The d shell of La is wide enough to take in part of the neighbours' states, so its weight in the filled states and at the Fermi level can be too high.", "The f shell of La is empty in the free atom, so its count is mixed in from other states, and its weight in the filled states and at the Fermi level depends much on the projection."], "structure": {"cell": {"a": 8.781, "b": 8.298, "c": 21.606}, "sites": [["La", "16g", 0.2488, 0.1262, 0.0833], ["Zn", "8f", 0, 0.1236, 0.8497], ["Ge", "8f", 0, 0.0857, 0.3055], ["Ge", "8f", 0, 0.1215, 0.5379], ["Ge", "8f", 0, 0.1287, 0.9683], ["Ge", "8f", 0, 0.1661, 0.1949], ["Ge", "16g", 0.2128, 0.1243, 0.6949]], "relaxed_in": "r²SCAN", "starting_structure": "a guess, made by putting other elements into another crystal's structure, and relaxing or resizing it with learned potentials"}, "values": {"filled_shells": {"La 5d": {"electrons_per_atom": 2.2, "centre_eV": -2.83, "lower_mark_eV": -8.4, "upper_mark_eV": -0.7}, "La 4f": {"electrons_per_atom": 0.2, "centre_eV": -1.79, "lower_mark_eV": -5.7, "upper_mark_eV": -0.2}, "Zn 3d": {"electrons_per_atom": 9.9, "centre_eV": -7.89, "lower_mark_eV": -8.2, "upper_mark_eV": -7.5}, "Ge 4s": {"electrons_per_atom": 1.4, "centre_eV": -8.72, "lower_mark_eV": -11.4, "upper_mark_eV": -4.4}, "Ge 4p": {"electrons_per_atom": 2.7, "centre_eV": -3.23, "lower_mark_eV": -8.2, "upper_mark_eV": -1.2}}, "states_at_the_fermi_level_per_eV_per_atom": 0.33, "mean_states_per_eV_per_atom_in_ranges_from_the_fermi_level": {"−1.5 to 0 eV": 0.31, "−0.3 to 0 eV": 0.25, "0 to 0.3 eV": 0.33, "0 to 1.5 eV": 0.47}, "shares_at_the_fermi_level_percent": {"Ge 4p": 47, "La 5d": 33, "Ge 4s": 7, "La 4f": 7, "the rest": 5}, "states_at_the_fermi_level_per_eV_per_atom_of_its_element": {"La 5d": 0.5, "La 4f": 0.11, "Zn 3d": 0.014, "Ge 4s": 0.037, "Ge 4p": 0.23}}, "ground_state": {"method": "r²SCAN", "program": "our DFT code", "energy_above_hull_meV_per_atom": 0, "magnetic_order": "none"}, "notes_on_the_results": {"notes": ["Within 1.5 eV of the Fermi level the density of states, per eV and atom and averaged over about 0.1 eV, is highest (0.77) at the upper end of that range. Within 1.5 eV of the Fermi level it is lowest (0.17) at −0.35 eV."]}, "run_times": {"this_property": ["Our DFT code, r²SCAN single point with density of states (36 atoms, 108 k-points, 363-point k-mesh for the density of states): 2.4 min on 16 vCPUs (AMD EPYC)."]}}